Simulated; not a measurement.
{"formula": "TiB2", "space_group": "P6/mmm", "property": "the elastic constants, and the bulk, shear and Young's moduli", "method": {"name": "small strains, starting from the crystal as relaxed in rev-vdW-DF2", "program": "VASP 6.6.1", "run_in": "rev-vdW-DF2", "as_run": ["VASP strained the relaxed crystal, in rev-vdW-DF2."], "in_general": "The cell is strained slightly along each independent direction, its atoms are relaxed, and the elastic constants are read from the stresses, in the ground state's own method and magnetic order. The moduli are Hill's means for a dense polycrystal at 0 K. They say how a perfect crystal gives at first, and nothing of when it yields or breaks. Our DFT code, VASP or ABINIT gives the forces and stresses, and our own scripts fit the constants to them. Outside our DFT code they also relax the atoms, and they correct VASP's stress for its cutoff."}, "notes": ["VASP strained the relaxed crystal, in rev-vdW-DF2."], "values": {"bulk_modulus_in_GPa": 257, "shear_modulus_in_GPa": 258, "Young's_modulus_in_GPa": 581}, "structure": {"cell": {"a": 3.025, "c": 3.215}, "sites": [["Ti", "1a", 0, 0, 0], ["B", "2d", "1/3", "2/3", 0.5]], "relaxed_in": "rev-vdW-DF2", "starting_structure": "a measured one from the Crystallography Open Database"}, "notes_on_the_results": {"notes": ["Elastic constants in GPa (atoms relaxed under strains of about 2%, x along a and y in the plane of a and b): C₁₁ = 653, C₁₂ = 70.0, C₁₃ = 110, C₃₃ = 453, C₄₄ = 263.", "A polycrystal, by Hill's mean: bulk modulus 257 GPa, shear modulus 258 GPa, Young's modulus 581 GPa, Poisson's ratio 0.12."]}, "run_times": {"this_calculation": ["The learned potential PET-OMat, finite-difference Hessian to precondition DFT's relaxation, 4 runs (3 atoms): 1 to 14 s each on 4 vCPUs (Intel Xeon), summing to 31 s.", "VASP, rev-vdW-DF2 relaxation in a fixed cell for the elastic constants, 4 runs (3 atoms, 13,248 k-points): from 61 s (1 step) to 5.5 min (3 steps) on 16 vCPUs, summing to 13 min.", "Together these used 3.4 vCPU-hours."]}}